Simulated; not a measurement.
{"formula": "PrScTeO6", "space_group": "P-31c", "property": "band gap", "method": {"name": "HSE06, without phonons or spin–orbit coupling, but for the values that name the coupling", "program": "our DFT code", "known_error": "In our tests on crystals other than halides to which it gave 4 to 6 eV, HSE06 missed 14 measured band gaps by 0.4 eV on average, nearly always too narrow, and 28 edges of absorption by as much, either way."}, "notes": ["Real 4f levels can lie within the gap, and absorb light below it.", "The remaining notes are on the crystal's structure and ground state.", "Pr is calculated as trivalent, with its 4f electrons held in the core, so their moment and levels are left out. Its PAW file is pslibrary's, regenerated with an added f projector that was set by agreement with VASP.", "Pr's filled 4f level can really lie above the anions' bands, and narrow the gap greatly. Pr₂O₃'s measured optical gap is 3.9 eV (quoted by Boust et al., arXiv:2110.00400), while in our test HSE06 gave 5.3 with Pr's 4f shell frozen.", "The ground state's values with spin–orbit coupling are our DFT code's without it, plus the changes that VASP finds in r²SCAN, since our DFT code can't add it with our PAW files that hold 4f electrons in the core."], "caution": "Some of these results are doubtful; see the notes after them.", "structure": {"cell": {"a": 5.34, "c": 10.131}, "sites": [["Pr", "2b", 0, 0, 0], ["Sc", "2c", "1/3", "2/3", 0.25], ["Te", "2d", "2/3", "1/3", 0.25], ["O", "12i", 0.025, 0.3795, 0.6427]], "relaxed_in": "r²SCAN", "starting_structure": "a calculated one from the Alexandria database"}, "values": {"band_gap_eV": 5.26, "gap_type": "indirect", "valence_top_at": "M", "conduction_bottom_at": "Γ", "least_direct_gap_eV": 5.33, "least_direct_gap_at": "M", "band_gap_with_spin_orbit_eV": 5.26, "least_direct_gap_with_spin_orbit_eV": 5.33}, "ground_state": {"method": "r²SCAN", "program": "our DFT code", "energy_above_hull_meV_per_atom": 18, "band_gap_eV": 4.1, "band_gap_with_spin_orbit_eV": 4.1, "magnetic_order_without_4f_moments": "none"}, "notes_on_the_results": {"notes": ["Spin–orbit coupling doesn't change the gap in VASP's r²SCAN on this structure, and so is taken not to change HSE06's. That is only an estimate. The least direct gap with it is estimated in the same way. The coupling can't be added in our DFT code, since our PAW files with 4f electrons in the core are only scalar-relativistic."]}, "run_times": {"this_property": ["Our DFT code, HSE06 single point (18 atoms, 32 k-points): 21 s on 16 vCPUs (AMD EPYC)."]}}